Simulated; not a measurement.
{"formula": "BaNbF6", "space_group": "P-1", "property": "band gap and magnetic moments under pressure", "method": {"name": "r²SCAN, from cells of slightly less and more volume with the shape and atoms relaxed, at 0 K", "program": "dft", "known_error": "In our tests of r²SCAN on nine mostly stiff crystals without moments, the gap's dE/d ln V was on average 1.0 eV from the measured one and its dE/dP 7 meV per GPa, though a soft crystal's error per GPa can be many times that, and those tests say nothing of a magnet's slopes."}, "notes": ["The remaining notes are on the crystal's structure and ground state.", "r²SCAN can choose the wrong magnetic order, or give one to a crystal that really has none."], "caution": "The crystal's structure or ground state is in some doubt; see the notes after the results.", "values": {"gap_slope_with_pressure_meV_per_GPa": -30.4, "gap_slope_with_log_volume_eV": 1.24, "least_direct_gap_slope_with_log_volume_eV": 1.15, "log_moment_slope_with_log_volume": 0.02, "hydrostatic_bulk_modulus_GPa": 40.7}, "structure": {"cell": {"a": 4.82, "b": 4.842, "c": 5.17, "alpha": 83.63, "beta": 97.1, "gamma": 82.55}, "sites": [["Ba", "1a", 0, 0, 0], ["Nb", "1h", 0.5, 0.5, 0.5], ["F", "2i", 0.1668, 0.728, 0.5734], ["F", "2i", 0.26, 0.4397, 0.1693], ["F", "2i", 0.435, 0.1632, 0.739]], "relaxed_in": "r²SCAN", "starting_structure": "a calculated one from the Alexandria database"}, "ground_state": {"method": "r²SCAN", "program": "dft", "energy_above_hull_meV_per_atom": 33, "band_gap_eV": 0.82, "magnetic_order": "antiferromagnetic", "kind_of_order_is_decided_in_this_method": false}, "notes_on_the_results": {"notes": ["With 2% less and more volume (steps of 0.02 in ln V), and the shape and atoms relaxed, in the same magnetic order, the pressure changes by +0.87 and −0.76 GPa, which is a bulk modulus of 40.7 GPa. Each 1% of volume changes a by 0.34%, b by 0.25% and c by 0.43%, and the angles too.", "The r²SCAN gap changes by −26 meV when squeezed and by +24 meV when stretched, so dE/d ln V is 1.24 eV and dE/dP is −30.4 meV per GPa.", "The least direct gap changes by −23 meV when squeezed and by +23 meV when stretched, so its dE/d ln V is 1.15 eV and its dE/dP is −28.4 meV per GPa.", "The integral of the spin density's size, which is 0.14 μB per atom, changes by −0.05% when squeezed and by +0.04% when stretched, so d ln m/d ln V is 0.02.", "The remaining notes are on the crystal's structure and ground state.", "The crystal's relaxation moved far from the starting structure.", "The magnetic order is undecided, since the lowest states are too close to rank with confidence.", "The gap depends on the order: in r²SCAN and on the same k-points, another state, with a net moment of 1.0 μB per formula unit, has a gap that is 0.08 eV narrower.", "Without a U, the gap in r²SCAN of a compound with moments on an open d shell can be several times too narrow."]}, "run_times": {"this_property": ["r²SCAN relaxation in a fixed cell, 11 runs (16 atoms, 180 k-points, spin-polarised): from 40 s to 88 s (both of those: 4 steps) on 16 vCPUs (Intel Xeon), summing to 12 min.", "r²SCAN single point with band energies, 3 runs (16 atoms, 180 k-points, spin-polarised): from 39 s (bands at 66 k-points) to 43 s (bands at 65 k-points) on 16 vCPUs (Intel Xeon), summing to 2.1 min.", "Together these used 3.8 vCPU-hours."]}}